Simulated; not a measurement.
{"formula": "K3MnCrO8", "space_group": "R3m", "property": "Seebeck coefficient against doping and temperature", "of": {"carriers": "holes"}, "method": {"name": "Boltzmann equation at a constant relaxation time, on r²SCAN's bands with spin–orbit coupling", "program": "The DFT code and BoltzTraP2 26.3.1", "known_error": "In our only tests with gaps over 1 eV in r²SCAN, on three oxides and TiCoSb, whose gaps reach 2.2 eV, it fell short of all 14 measured coefficients, typically by a third."}, "notes": ["BoltzTraP2 interpolated the bands from 38 k-points that symmetry leaves distinct, and misses further points near the edges by about 1 meV.", "Each mass is that of one parabolic band with as many holes and the same conductivity or Seebeck coefficient. Those are of the holes alone, and count the undoped crystal's own among them.", "While one sign of carrier conducts, the coefficient depends on how the relaxation time changes with energy, and not on its length. The second set of values has scattering in proportion to the density of states, which in doped crystals missed measurements by more, nearly always falling short, and sometimes had the wrong sign.", "Doping only moves the Fermi level in the static crystal's bands, which is crude at 10²¹ per cm³. Phonon drag and polarons are left out, and whether the crystal can be so doped or so heated isn't calculated."], "caution": "Some of these results are doubtful; see the notes after them.", "values": {"net_doping_per_cm3": [1e+18, 1e+19, 1e+20, 1e+21], "seebeck_coefficient_microvolt_per_K": {"300 K": [666, 467, 272, 113], "600 K": [787, 593, 396, 211], "900 K": [507, 581, 448, 254]}, "seebeck_coefficient_with_scattering_by_density_of_states_microvolt_per_K": {"300 K": [625, 426, 227, 31], "600 K": [719, 522, 325, 133], "900 K": [574, 557, 391, 199]}, "seebeck_coefficient_by_axis_microvolt_per_K": {"a": {"300 K": [662, 464, 268, 106], "600 K": [784, 589, 392, 208], "900 K": [502, 579, 447, 254]}, "c": {"300 K": [946, 746, 539, 281], "600 K": [861, 666, 466, 258], "900 K": [598, 616, 460, 258]}}, "conductivity_over_relaxation_time_1e18_per_ohm_m_s": {"300 K": [0.0076, 0.076, 0.73, 5.0], "600 K": [0.0036, 0.035, 0.35, 3.0], "900 K": [0.015, 0.029, 0.23, 2.1]}, "conductivity_over_relaxation_time_by_axis_1e18_per_ohm_m_s": {"a": {"300 K": [0.011, 0.11, 1.1, 7.2], "600 K": [0.0051, 0.05, 0.49, 4.2], "900 K": [0.022, 0.041, 0.32, 2.9]}, "c": {"300 K": [0.00027, 0.0028, 0.03, 0.6], "600 K": [0.00049, 0.0048, 0.049, 0.5], "900 K": [0.0024, 0.0047, 0.037, 0.36]}}, "undoped_seebeck_coefficient_microvolt_per_K": {"600 K": 719, "900 K": 483}, "undoped_seebeck_coefficient_with_scattering_by_density_of_states_microvolt_per_K": {"600 K": 857, "900 K": 570}, "undoped_seebeck_coefficient_by_axis_microvolt_per_K": {"a": {"600 K": 712, "900 K": 478}, "c": {"600 K": 850, "900 K": 586}}, "undoped_conductivity_over_relaxation_time_1e18_per_ohm_m_s": {"600 K": 0.00041, "900 K": 0.014}, "undoped_conductivity_over_relaxation_time_by_axis_1e18_per_ohm_m_s": {"a": {"600 K": 0.00059, "900 K": 0.021}, "c": {"600 K": 5.5e-05, "900 K": 0.0022}}, "undoped_carriers_of_each_sign_per_cm3": {"600 K": 1e+17, "900 K": 5.4e+18}, "fermi_level_below_the_valence_band_top_eV": {"300 K": [-0.15, -0.09, -0.03, 0.05], "600 K": [-0.37, -0.26, -0.14, -0.01], "900 K": [-0.48, -0.43, -0.27, -0.08]}, "conductivity_mass_in_electron_masses": {"300 K": [3.7, 3.7, 3.9, 5.7], "600 K": [8.0, 8.0, 8.1, 9.5], "900 K": [12, 12, 13, 14]}, "seebeck_mass_in_electron_masses": {"300 K": [3.8, 3.8, 3.8, 4.2], "600 K": [5.0, 5.0, 5.0, 5.3], "900 K": [5.1, 5.1, 5.1, 5.0]}, "highest_power_factor_over_relaxation_time_1e10_W_per_m_K2_s": {"300 K": 6.8, "600 K": 13, "900 K": 13}, "doping_at_that_power_factor_per_cm3": {"300 K": 4e+20, "600 K": 1e+21, "900 K": 1e+21}, "seebeck_coefficient_at_that_power_factor_microvolt_per_K": {"300 K": 167, "600 K": 211, "900 K": 254}, "gap_of_these_bands_eV": 1.07}, "structure": {"cell": {"a": 5.755, "c": 21.16}, "sites": [["K", "3a", 0, 0, 0], ["K", "3a", 0, 0, 0.1935], ["K", "3a", 0, 0, 0.4054], ["Mn", "3a", 0, 0, 0.6066], ["Cr", "3a", 0, 0, 0.7921], ["O", "3a", 0, 0, 0.5316], ["O", "3a", 0, 0, 0.8696], ["O", "9b", 0.1547, 0.8453, 0.7653], ["O", "9b", 0.1821, 0.8179, 0.2984]], "relaxed_in": "r²SCAN", "starting_structure": "a calculated one from the Materials Project"}, "ground_state": {"method": "r²SCAN", "program": "dft", "energy_above_hull_meV_per_atom": 8, "magnetic_order": "none"}, "notes_on_the_results": {"notes": ["The undoped crystal's own electrons and holes change the coefficient by 10 μV/K or more up to 10¹⁹ per cm³ at 900 K, and the second set's often at heavier doping and lower temperature too. Those values hang on the gap, and on giving electrons and holes the same relaxation time. r²SCAN usually makes a gap too narrow. HSE06 gives these bands a gap of 2.05 eV.", "The bands have a gap of 1.07 eV, against a gap of 1.07 eV without spin–orbit coupling.", "Within 0.3 eV of their top, the valence bands have maxima at Γ (one valley) and at the zone-boundary point k = (0, 0, 1.5) (one valley, shared by 2 bands, 0.10 eV lower). Here k is in the reciprocal axes of the conventional cell. Valleys with a barrier of under 15 meV between them count as one.", "The undoped values hang on the gap, and the coefficient above all on the assumption that electrons and holes have the same relaxation time. At 600 K the coefficient can be tens of μV/K off, since the sums count no state over 18 kT from the Fermi level. At 300 K the gap is too wide for the sums to give them.", "The values without an axis are for grains of all orientations side by side. It can conduct under 5% as well along c as it does at best, so the coefficient there is of little use, and a few carriers of the other sign can set it.", "The highest power factor is sought among the dopings of 10¹⁷ to 10²¹ per cm³ that give the coefficient the carriers' own sign, and leave the Fermi level within 0.5 eV of the gap. At 600 and 900 K it is still rising at one of those limits.", "The remaining notes are on the crystal's structure and ground state.", "At its size, the gap in r²SCAN is typically 20 to 40% too narrow, by our tests, and can be under half the real one."]}, "run_times": {"this_property": ["r²SCAN+SOC single point with band energies, 2 runs (13 atoms, 4×4×4 k-mesh): 13 s (bands at 28 k-points) and 18 s (bands at 50 k-points) on 16 vCPUs (AMD EPYC).", "BoltzTraP2, band interpolation and Boltzmann transport (13 atoms, 14 bands, 38 irreducible k-points): 5 s on 4 vCPUs (AMD EPYC).", "BoltzTraP2, band interpolation and search for valleys (13 atoms, 14 bands, 38 irreducible k-points): 2 s on 4 vCPUs (AMD EPYC).", "Together these used 8.7 vCPU-minutes."]}}